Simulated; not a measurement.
{"material": "amorphous Al₅₃Y₂₄Hf₂₃ oxide", "nominal_atomic_percent": {"Al": 20.27, "Hf": 8.8, "O": 61.76, "Y": 9.18}, "how_its_cells_were_made": "The learned potential PET-MAD-S 1.6 cooled 6 melts of about 102 atoms (starting temperature 4000 to 4400 K) at 89 to 97 K/ps, with its pressure corrected to DFT's, to 45% of their starting temperature, and then to 300 K in a few ps. VASP, in r²SCAN+rVV10 without spin, then relaxed each glass's atoms and volume at 0 K. Springs kept the hot anions from pairing. So fast a quench leaves more disorder than a real glass has, and the composition may really crystallise or unmix.", "cells": 6, "density": {"method": "The volume that VASP's r²SCAN+rVV10 gave after the learned potential's quench.", "known_error": "It was 4% from the measured density (root mean square) in 45 oxide glasses and dense films.", "g_per_cm3": 5.39}, "thermal_conductivity": {"method": "Calculated by the harmonic theory of Allen and Feldman, in r²SCAN+rVV10 without spin, by our plane-wave PAW DFT code. That relaxed each cell's atoms again at its volume, to 0.003 eV/Å, and found its force constants by perturbation theory, at 500 eV and Γ. They were interpolated to 4×4×4 wavevectors, with the long-ranged forces of the Born charges. A mode's diffusivity sums its couplings to the others by the heat flux, and we gave that sum's delta function a Gaussian's standard deviation of 1.2 to 1.3 meV, which is four spacings of the lower half of the modes. The modes have Bose–Einstein statistics, and the structure is frozen at every temperature. Anharmonicity, the long free paths of sound waves, any electrons' heat and a film's interfaces are left out.", "known_error": "It usually reads low, and it failed its check on films. For about 55 bulk oxide glasses at room temperature, it gave a median 0.8 of the measured value, and 0.65 to 1.1 for eight in ten. About a quarter of those were measured as diffusivities, which we multiplied by our own heat capacities. For 19 oxide and nitride films the median was 0.8 too, but that range was 0.5 to 1.6, and it predicted the changes between one laboratory's films no better than assuming none. In–Zn and In–Ga–Zn oxides read 0.45 to 0.75, and no oxide of Hf or Zr could be checked. Other temperatures are nearly unchecked, and the cold values can be much lower still, as Si₃N₄'s was at 100 K.", "numerical_tests": "In tests on three to fourteen oxide cells each, other k-points, a higher cutoff or HSE06 moved the value at 300 K by under 2%. Twice the atoms moved Al₂O₃'s by 2%, and SiO₂'s by −1 ± 8%. VASP's force constants, with our own sum, agreed within 3% in two cells.", "cautions": ["Some of these results are doubtful; see the notes after them."], "at_300_k_w_per_m_k": 0.91, "its_standard_error_over_the_cells": 0.009, "by_cell_at_300_k_w_per_m_k": {"1": 0.922, "2": 0.895, "3": 0.917, "4": 0.88, "5": 0.906, "6": 0.939}, "thermal_diffusivity_at_300_k_mm2_per_s": 0.375, "by_temperature_w_per_m_k": {"100 K": 0.402, "150 K": 0.586, "200 K": 0.728, "250 K": 0.833, "300 K": 0.91, "400 K": 1.01, "500 K": 1.06, "600 K": 1.1}, "notes_on_the_results": {"cautions": ["In cells 3 and 6, some interpolated modes away from Γ are imaginary, and are left out.", "In cell 6, halving or doubling the Gaussian changes the value at 100 K by 10%."]}}, "minimum_thermal_conductivity": {"method": "Cahill and Pohl's formula, for comparison, with the speeds of sound from Voigt's averages of VASP's r²SCAN+rVV10 elastic constants. For those a learned potential proposed how the ions follow a strain.", "known_error": "For about 75 oxides and nitrides, the value at 300 K was a median 1.0 times the measured one, and 0.7 to 1.6 for eight in ten. Such cells' Young's moduli average about a fifth under the measured ones, so the speeds are probably a tenth low.", "longitudinal_and_transverse_speeds_km_per_s": [5.77, 3.06], "at_300_k_w_per_m_k": 1.1, "at_high_temperature_w_per_m_k": 1.3}, "thermodynamics": {"method": "Our harmonic sums over the same r²SCAN+rVV10 modes of our DFT code, at constant volume.", "known_error": "They weren't checked against measurements. They leave out anharmonicity, expansion, the glass transition and the configurational entropy.", "heat_capacity_j_per_g_k": {"100 K": 0.163, "150 K": 0.26, "200 K": 0.34, "250 K": 0.403, "300 K": 0.45, "400 K": 0.514, "500 K": 0.551, "600 K": 0.574}, "vibrational_entropy_at_300_k_j_per_k_and_mole_of_atoms": 17.0, "zero_point_energy_mev_per_atom": 77.6}, "vibrations": {"method": "Our sums over the same harmonic r²SCAN+rVV10 modes and Allen–Feldman diffusivities of our DFT code, with the cells pooled. A participation ratio is 1 where all atoms share a mode's energy equally.", "known_error": "They weren't checked against measurements. In four cells of various glasses, VASP's wavenumbers agreed within about 5 cm⁻¹ (root mean square). So small a cell describes the lowest band poorly, and overstates a localised mode's participation ratio.", "columns": ["per cent of the modes", "their mean diffusivity in mm²/s", "per cent of the conductivity at 300 K", "their mean participation ratio at Γ", "per cent of the infrared intensity at Γ, by the Born charges of every cell"], "by_wavenumber_per_cm": {"0 to 100": [6.1, 0.676, 15.3, 0.19, 0.8], "100 to 200": [15.4, 0.417, 23.2, 0.28, 4.2], "200 to 300": [15.3, 0.378, 19.3, 0.42, 11.6], "300 to 400": [14.5, 0.348, 15.1, 0.43, 14.0], "400 to 500": [13.3, 0.325, 11.2, 0.38, 19.9], "500 to 600": [10.9, 0.302, 7.2, 0.34, 15.4], "600 to 700": [9.6, 0.27, 4.6, 0.3, 14.2], "700 to 800": [8.1, 0.231, 2.7, 0.22, 11.2], "800 to 900": [5.5, 0.206, 1.3, 0.14, 6.9], "900 to 1000": [1.2, 0.075, 0.1, 0.04, 1.6], "1000 to 1100": [0.1, 0.094, 0.0, 0.02, 0.2]}}, "dielectric_response": {"method": "Perturbation theory in r²SCAN+rVV10 by our DFT code, on a shifted 2×2×2 mesh, with the ions' part from the harmonic modes at Γ. One soft mode can dominate that part in a cell, so these are medians over every cell.", "known_error": "These weren't themselves checked against measurements. In 356 oxide cells both constants were a median 2% above those of a method in VASP, whose static constant erred by about 25% against measured oxides. That one was 1.6 to 1.8 times too high for five of nine films with much La or Zr, and only 0.4 to 0.6 of the four highest measured constants, those of Nb₂O₅, SrTa₂O₆, LaLuO₃ and a bismuth borate.", "electronic_dielectric_constant": 3.47, "static_dielectric_constant": 13.3, "mean_born_charges_e": {"Al": 2.82, "Hf": 4.55, "O": -2.13, "Y": 3.72}}, "run_times": ["r²SCAN+rVV10 relaxation, perturbation theory with a field and Allen–Feldman sums in our DFT code, 6 runs (102 atoms): 509 to 582 s each on 16 vCPUs (AMD EPYC)."]}